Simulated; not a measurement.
{"material": "amorphous Fe₆₄B₂₇Hf₉", "nominal_atomic_percent": {"B": 27.0, "Fe": 64.0, "Hf": 9.0}, "how_its_cells_were_made": "The learned potential PET-OMat-S 1.0 cooled 4 melts of about 100 atoms (starting temperature 3000 to 3900 K) at 83 to 110 K/ps, with its pressure corrected to DFT's, to 45% of their starting temperature, and then to 300 K in a few ps. VASP, in r²SCAN at one k-point, with collinear spin from a ferromagnetic start, then relaxed each glass's atoms and volume at 0 K. So fast a quench leaves more disorder than a real glass has, and the composition may really crystallise or unmix.", "cell": "Number 4 of 4. One cell's values scatter about the glass's.", "atoms_in_the_cell": {"B": 28, "Fe": 66, "Hf": 9}, "structure": {"method": "A learned potential's quench, relaxed in r²SCAN by VASP.", "cubic_cell_side_angstrom": 10.388, "positions_angstrom": {"B": [[6.74, 5.2, 9.95], [3.89, 4.96, 8.42], [2.66, 3.31, 3.43], [8.49, 10.14, 0.54], [2.03, 4.41, 2.11], [3.18, 8.62, 1.69], [4.26, 2.42, 0.76], [1.3, 7.92, 7.11], [8.5, 10.22, 7.89], [4.08, 1.64, 6.07], [1.56, 0.33, 8.91], [5.05, 9.94, 9.73], [7.41, 9.44, 4.28], [1.61, 8.19, 1.26], [6.84, 9.97, 7.4], [4.9, 7.29, 6.72], [3.98, 6.73, 8.12], [1.36, 9.56, 7.64], [2.8, 2.7, 6.38], [8.17, 5.58, 0.58], [0.47, 8.42, 0.06], [0.27, 7.81, 5.28], [0.04, 5.62, 8.84], [10.01, 3.77, 5.64], [6.76, 7.11, 9.47], [0.89, 4.3, 9.53], [9.3, 2.58, 8.39], [6.3, 1.48, 2.76]], "Fe": [[0.42, 3.53, 1.19], [1.62, 9.5, 5.36], [8.48, 3.45, 4.48], [9.89, 9.01, 6.82], [1.34, 8.0, 3.29], [4.81, 0.09, 7.62], [0.7, 0.62, 3.18], [1.99, 6.76, 5.57], [5.74, 1.55, 9.37], [2.7, 4.16, 0.11], [9.71, 9.29, 4.17], [5.96, 5.68, 7.98], [8.8, 4.33, 2.22], [6.3, 6.5, 5.68], [1.64, 4.22, 5.77], [1.61, 0.03, 0.68], [5.37, 8.26, 8.49], [8.43, 7.59, 5.2], [7.86, 9.12, 2.28], [4.02, 10.27, 5.13], [8.3, 5.14, 6.42], [5.59, 9.98, 3.25], [4.2, 4.1, 2.04], [6.5, 7.65, 3.57], [10.03, 9.96, 9.3], [8.27, 1.32, 9.42], [5.08, 5.49, 3.82], [0.0, 7.61, 8.75], [8.43, 5.93, 8.83], [4.08, 0.24, 1.02], [5.0, 3.86, 9.78], [8.23, 2.46, 6.6], [5.99, 8.94, 5.82], [10.09, 9.3, 1.7], [4.64, 6.16, 10.07], [0.72, 2.14, 9.47], [6.29, 4.08, 5.82], [9.81, 1.42, 0.99], [4.35, 1.81, 2.92], [9.18, 3.95, 9.96], [2.84, 10.14, 3.08], [2.63, 0.79, 7.22], [4.73, 3.01, 7.51], [8.6, 7.92, 0.04], [2.25, 2.13, 1.72], [10.31, 4.03, 7.63], [0.49, 3.11, 3.65], [8.21, 10.27, 5.91], [3.11, 6.49, 1.6], [8.5, 6.88, 2.25], [7.79, 7.93, 7.6], [3.96, 5.42, 6.27], [2.66, 5.38, 3.8], [7.22, 3.57, 8.46], [3.27, 1.5, 9.52], [2.34, 1.63, 4.65], [6.54, 0.38, 1.01], [6.26, 5.62, 1.64], [10.25, 6.34, 6.74], [4.16, 3.42, 4.84], [6.35, 3.44, 3.4], [7.53, 5.51, 3.95], [2.4, 3.49, 8.15], [2.0, 5.94, 8.18], [3.33, 8.52, 6.84], [7.13, 9.57, 9.4]], "Hf": [[6.24, 1.36, 5.24], [0.18, 1.35, 6.6], [6.98, 2.98, 0.92], [2.81, 8.52, 9.53], [10.28, 5.71, 4.0], [0.41, 6.14, 0.77], [3.95, 7.82, 4.16], [5.5, 8.21, 1.08], [8.52, 1.17, 3.29]]}}, "density": {"method": "The volume that VASP's r²SCAN gave after the learned potential's quench.", "known_error": "Against 31 measured amorphous metals it was 3% high on average, and its root-mean-square error in a change was 9%.", "g_per_cm3": 8.29}}